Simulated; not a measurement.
{"formula": "Cs2RbSn2Br7", "space_group": "I4/mmm", "property": "effective masses", "method": {"name": "r²SCAN+rVV10 without spin–orbit coupling or phonons, as the bare bands' conductivity masses, averaged over each edge's carriers at 300 K", "program": "The DFT code and BoltzTraP2 26.3.1", "known_error": "In our tests against HSE06 with spin–orbit coupling, r²SCAN's mean masses were 8% off for the electrons of 12 semiconductors and 13% off for the holes of nine, which were mostly too light."}, "notes": ["A carrier's mass is the harmonic mean over directions.", "The distance to the next band is the least at one k-point, among the states within 0.1 eV of the edge.", "Spin–orbit coupling on its heavy atoms can change the masses markedly.", "Values are capped at 50 mₑ. A heavier mass is only rough, and the interpolation's noise can make it far too light.", "Coordinates of k are in the reciprocal axes of the conventional cell.", "The remaining notes are on the crystal's structure and ground state.", "With spin–orbit coupling a gap in r²SCAN+rVV10 is usually too narrow, so it needn't be nearer the real one than the gap without."], "caution": "The crystal's structure or ground state is in some doubt; see the notes after the results.", "structure": {"cell": {"a": 5.753, "c": 29.17}, "sites": [["Cs", "4e", 0, 0, 0.1791], ["Rb", "2a", 0, 0, 0], ["Sn", "4e", 0, 0, 0.3999], ["Br", "2b", 0, 0, 0.5], ["Br", "4e", 0, 0, 0.3005], ["Br", "8g", 0, 0.5, 0.0942]], "relaxed_in": "r²SCAN+rVV10", "starting_structure": "a calculated one from the Alexandria database"}, "values": {"electron_mass_mₑ": 0.26, "electron_masses_by_direction_mₑ": {"in the ab plane": 0.17, "along c": 8.7}, "electron_density_of_states_mass_mₑ": 0.8, "effective_density_of_conduction_states_at_300_K_per_cm3": 1.8e+19, "conduction_bottom_at": "zone-boundary point k = (0.5, 0.5, 0)", "distance_to_the_next_conduction_band_eV": 0.0, "hole_mass_mₑ": 0.16, "hole_masses_by_direction_mₑ": {"in the ab plane": 0.11, "along c": "over 50"}, "hole_density_of_states_mass_mₑ": 0.44, "effective_density_of_valence_states_at_300_K_per_cm3": 7.4e+18, "valence_top_at": "zone-boundary point k = (0.5, 0.5, 0)", "distance_to_the_next_valence_band_eV": 0.36}, "ground_state": {"method": "r²SCAN+rVV10", "program": "dft", "energy_above_hull_meV_per_atom": 34, "magnetic_order": "none"}, "notes_on_the_results": {"notes": ["Holes, whose edge lies at the zone-boundary point k = (0.5, 0.5, 0): 0.11 mₑ in the ab plane and 34000 along c, with a harmonic mean of 0.16. Their density-of-states mass, with all bands and valleys, is 0.44 mₑ. At the edge's own wavevector, the next band lies 0.38 eV lower. Among the states within 0.1 eV of the edge, that vertical distance falls to about 0.36 eV.", "The remaining notes are on the crystal's structure and ground state.", "At its size, the gap in r²SCAN+rVV10 is typically 20 to 40% too narrow, by our tests, and can be under half the real one."]}, "run_times": {"this_property": ["r²SCAN+rVV10 single point with band energies, 2 runs (12 atoms, 25 k-points): 8 s (bands at 1 k-point) and 16 s (bands at 18 k-points) on 4 vCPUs (Intel Xeon).", "r²SCAN+rVV10 single point with band energies, 5 runs (12 atoms, 25 k-points): from 10 s (bands at 320 k-points) to 18 s (bands at 110 k-points) on 16 vCPUs, summing to 67 s.", "BoltzTraP2, band interpolation and Boltzmann transport (12 atoms, 6 bands, 411 irreducible k-points): 5 s on 4 vCPUs (Intel Xeon).", "Together these used 20 vCPU-minutes."]}}